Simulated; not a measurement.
{"material": "amorphous As₅₀Sb₂₀Te₃₀", "nominal_atomic_percent": {"As": 50.0, "Sb": 20.0, "Te": 30.0}, "how_its_cells_were_made": "A learned potential (a NEP) cooled 6 melts of about 100 atoms (starting temperature 1200 K) at 0.7 K/ps, under 0.3 GPa, and another, PET-MAD, annealed them. VASP, in r²SCAN+rVV10 without spin, then relaxed each glass's atoms and volume at 0 K. The melts were cooled under a load, which was chosen to bring six trial glasses near their measured densities. So fast a quench leaves more disorder than a real glass has, and the composition may really crystallise or unmix.", "cell": "Number 6 of 6. One cell's values scatter about the glass's.", "atoms_in_the_cell": {"As": 50, "Sb": 20, "Te": 30}, "structure": {"method": "A learned potential's quench, last relaxed in r²SCAN+rVV10 by our DFT code.", "cubic_cell_side_angstrom": 14.313, "positions_angstrom": {"As": [[2.23, 0.58, 10.86], [9.59, 0.69, 13.03], [5.84, 1.66, 12.2], [2.82, 2.9, 2.28], [13.36, 3.56, 2.46], [3.49, 7.31, 1.69], [5.54, 10.86, 7.05], [0.67, 1.69, 2.51], [8.6, 4.62, 5.24], [9.58, 4.64, 8.78], [3.53, 7.43, 8.57], [3.82, 13.55, 5.0], [1.67, 2.4, 13.2], [5.98, 0.49, 10.01], [8.15, 1.56, 9.57], [5.96, 1.97, 5.2], [14.29, 3.3, 11.57], [3.99, 11.03, 5.09], [9.81, 7.05, 11.76], [0.66, 8.64, 3.78], [0.36, 7.97, 8.39], [3.73, 9.24, 0.21], [2.12, 4.31, 0.35], [3.85, 0.89, 1.18], [13.13, 9.98, 0.2], [4.24, 8.16, 3.85], [13.49, 0.48, 8.94], [4.86, 13.6, 2.74], [7.13, 3.47, 8.34], [8.72, 12.9, 7.87], [0.04, 1.06, 0.17], [0.24, 7.95, 14.16], [12.82, 0.34, 11.29], [12.46, 2.66, 0.26], [11.64, 2.42, 3.91], [1.04, 7.0, 2.02], [2.1, 8.28, 6.7], [11.96, 11.37, 9.02], [10.57, 5.2, 6.62], [2.19, 10.78, 6.79], [0.88, 2.18, 9.49], [6.79, 0.79, 3.19], [5.64, 14.16, 6.52], [0.71, 11.88, 9.73], [10.26, 4.46, 3.42], [8.19, 2.38, 6.19], [7.25, 12.41, 5.87], [0.53, 13.27, 11.79], [11.32, 1.48, 8.17], [10.63, 1.12, 0.97]], "Sb": [[13.63, 10.81, 2.95], [14.0, 11.32, 5.96], [1.85, 11.24, 13.96], [2.03, 1.22, 6.47], [6.34, 10.04, 0.01], [1.59, 5.53, 8.44], [8.24, 2.85, 11.96], [12.72, 9.94, 11.53], [9.64, 11.7, 1.84], [6.34, 1.98, 0.77], [5.43, 6.11, 7.22], [6.87, 7.75, 3.3], [4.64, 5.12, 13.9], [4.45, 11.17, 10.72], [12.43, 6.94, 11.09], [4.32, 3.65, 11.23], [3.67, 7.59, 12.41], [13.11, 6.93, 4.62], [10.55, 9.09, 0.61], [3.87, 5.65, 4.75]], "Te": [[2.79, 13.2, 8.8], [1.65, 9.7, 10.98], [4.13, 12.69, 13.12], [7.02, 12.43, 10.45], [10.41, 10.5, 4.4], [12.0, 13.13, 0.86], [1.37, 3.58, 5.31], [9.78, 9.69, 12.15], [8.94, 3.85, 1.28], [5.94, 4.66, 3.13], [10.82, 13.05, 10.82], [12.74, 6.13, 13.78], [6.8, 8.63, 6.45], [6.36, 5.43, 10.65], [9.63, 10.43, 8.27], [5.98, 8.82, 11.35], [7.61, 13.74, 14.15], [9.05, 7.17, 9.25], [1.73, 12.23, 2.32], [4.35, 3.08, 8.13], [14.24, 14.03, 5.26], [7.22, 7.38, 0.4], [6.7, 10.62, 2.83], [10.55, 7.79, 3.69], [11.0, 13.62, 6.6], [1.25, 5.56, 11.24], [12.48, 8.22, 7.02], [11.52, 3.88, 10.42], [9.1, 14.25, 4.05], [12.4, 3.24, 6.4]]}}, "density": {"method": "The volume that VASP's r²SCAN+rVV10 gave after the learned potential's quench.", "known_error": "It was about 4% under the measured density in 32 chalcogenide glasses and films.", "g_per_cm3": 5.67}, "thermal_conductivity": {"method": "Calculated by the harmonic theory of Allen and Feldman, in r²SCAN+rVV10 without spin, by our plane-wave PAW DFT code. That relaxed the cell's atoms again at its volume, to 0.003 eV/Å, and found its force constants by perturbation theory, at 300 eV and Γ. They were interpolated to 4×4×4 wavevectors. The long-ranged forces of the Born charges are left out in this cell, where the filled and empty levels at that k-point, which may be a defect's, lie within 0.5 eV, and the levels there are smeared by 0.05 eV. A mode's diffusivity sums its couplings to the others by the heat flux, and we gave that sum's delta function a Gaussian's standard deviation of 0.34 meV, which is four spacings of the lower half of the modes. The modes have Bose–Einstein statistics, and the structure is frozen at every temperature. Anharmonicity, the long free paths of sound waves, any electrons' heat and a film's interfaces are left out.", "known_error": "It usually reads low, and it failed its check on changes. For about 35 chalcogenide glasses and films at room temperature, it gave a median of about 0.75 of the measured value, and 0.6 to 1.15 for eight in ten. Most bulk selenides read about 0.7, as did Ge₂Sb₂Te₅, the best-measured film, while one laboratory's films and two Te-rich glasses mostly read high. It followed the changes among bulk Ge–Ga–Se glasses, but among like tellurides it did worse than assuming none. Other temperatures are unchecked, and many such glasses soften or crystallise below 600 K.", "cautions": ["Some of these results are doubtful; see the notes after them."], "at_300_k_w_per_m_k": 0.174, "along_x_y_and_z_at_300_k_w_per_m_k": [0.174, 0.167, 0.183], "by_temperature_w_per_m_k": {"100 K": 0.162, "150 K": 0.169, "200 K": 0.172, "250 K": 0.173, "300 K": 0.174, "400 K": 0.175, "500 K": 0.175, "600 K": 0.176}, "notes_on_the_results": {"cautions": ["In this cell, some interpolated modes away from Γ are imaginary, and are left out."]}}, "run_times": ["r²SCAN+rVV10 relaxation, perturbation theory and Allen–Feldman sums in our DFT code (100 atoms): 1,028 s on 16 vCPUs (AMD EPYC)."]}